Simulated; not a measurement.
{"formula": "UPt3", "space_group": "P6_3/mmc", "property": "vacancy", "of": {"defect": "U vacancy", "charge": 0}, "method": {"name": "r²SCAN supercell, relaxed in a fixed cell", "program": "dft", "known_error": "In 25 pure metals the vacancy's energy was 0.3 eV from the measured one on average and up to 1.1 eV off; no alloy or metallic compound was checked, and of magnetic compounds only two oxides, whose O vacancies were 0.3 and 0.9 eV too high."}, "notes": ["It is in a ferromagnetic supercell of 48 atoms that repeats every 9.9 Å.", "In the compound the chemical potential of U is at most its element's, and wherever it is lower, the vacancy costs less by as much.", "The values leave out spin–orbit coupling.", "The remaining notes are on the crystal's structure and ground state.", "A partly filled 5f shell has several states in r²SCAN, and a calculation can end in one that is up to 0.1 eV per atom above the lowest, with another gap and another ranking of the magnetic orders. In our tests, r²SCAN's volumes for metals with moments on uranium ran from 4% too small to 7% too large.", "DFT can miss strong correlation in the 5f bands of uranium, so the real states at the Fermi level may be quite different.", "r²SCAN can give a metal moments that are too large, or that the real one lacks, and can choose the wrong order."], "caution": "Some of these results are doubtful; see the notes after them.", "values": {"formation_energy_with_its_atom_put_in_its_element_eV": 4.88, "the_same_with_no_atom_moved_eV": 5.04, "element_as": "α-U (space group Cmcm)", "change_of_net_moment_muB": -4.0}, "structure": {"cell": {"a": 5.773, "c": 4.941}, "sites": [["U", "2c", "1/3", "2/3", 0.25], ["Pt", "6h", 0.8369, 0.6738, 0.25]], "relaxed_in": "r²SCAN", "starting_structure": "a measured one from the Crystallography Open Database"}, "ground_state": {"method": "r²SCAN", "program": "dft", "energy_above_hull_meV_per_atom": 0, "magnetic_order": "ferromagnetic"}, "notes_on_the_results": {"notes": ["Those differ slightly, which adds to the error of any difference between the runs, and can by itself fail a check.", "Relaxing moves the nearest atoms: 12 Pt by 0.04 Å inwards.", "A learned potential (PET-OMat) gave DFT its first guess, and found no other low minimum by pushing the atoms around this vacancy.", "The supercell may have ended in another state of the 5f electrons than the perfect crystal, which would shift this energy.", "The remaining notes are on the crystal's structure and ground state.", "The ground state's moments on uranium are the spins alone, without the orbital moments that spin–orbit coupling brings. The real moments on uranium, and their order, may be quite different, and in many such metals they vanish.", "Spin–orbit coupling takes the ground state's density of states at the Fermi level from 1.11 to 0.88 per eV per atom. So large a change may come from a sharp peak, and is then unreliable."]}, "run_times": {"this_property": ["The learned potential PET-OMat, relaxations of a supercell with a vacancy (47 atoms, 1 defect position): 22 s on 16 vCPUs (Intel Xeon).", "r²SCAN relaxation in a fixed cell (47 atoms, 3×3×3 k-mesh, spin-polarised, 3 steps): 12 min on 16 vCPUs (AMD EPYC).", "r²SCAN single point (8 atoms, 1,296 k-points, spin-polarised): 14 s on 16 vCPUs (AMD EPYC).", "r²SCAN single point (8 atoms, 162 k-points, spin-polarised): 16 s on 4 vCPUs (Intel Xeon).", "r²SCAN single point, 2 runs (47 atoms, spin-polarised): 4.4 min (3×3×3 k-mesh) and 30 min (6×6×6 k-mesh) on 16 vCPUs (AMD EPYC).", "r²SCAN relaxation in a fixed cell (48 atoms, 3×3×3 k-mesh, spin-polarised, 4 steps): 2.5 min on 16 vCPUs (AMD EPYC).", "Together these used 13 vCPU-hours.", "Its runs, timed or not, include those on the perfect crystal, but not any shared ones behind its element's energy."]}}